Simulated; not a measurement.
{"formula": "NiRh4Zn2Sn", "space_group": "P4/mmm", "property": "magnetocrystalline anisotropy and orbital moments", "method": {"name": "r²SCAN with spin–orbit coupling, in the projected form, by second variation, summed by tetrahedra", "program": "dft", "known_error": "On 20 ferromagnetic metals in our tests, given their measured structures and orders, it had the measured easy direction for 16 and the anisotropy constant within a factor of two for 10, but another order can reverse its sign. r²SCAN has no unique form for spins that can tilt. On 60 random magnets with small cells, in the DFT code but with smearing, older PAW data and coarser k-meshes, the spin–orbit part in its multicollinear form, which we trust less, differed from the projected form's by a median of 21%, and had the other sign for 6. In the projected form, second variation came within 10% of self-consistent runs for 56 of the 58 of those that had both."}, "notes": ["The anisotropy is for 0 K, and includes the dipolar energy. We haven't tested the orbital moments against measurements.", "The remaining notes are on the crystal's structure and ground state.", "r²SCAN can give a metal moments that are too large, or that the real one lacks, and can choose the wrong order."], "values": {"anisotropy_constant_MJ_per_m3": -0.83, "anisotropy_energy_meV_per_magnetic_atom": -0.58, "easy_plane_at_right_angles_to": "c", "direction_is_clear_of_the_k_point_error": true, "field_that_turns_it_out_of_the_plane_T": 8.3, "spin_magnetisation_T": 0.25, "orbital_moments_μB": {"spins along c": {"Ni": 0.105, "Rh": 0.015}, "spins along a": {"Ni": 0.101, "Rh": 0.014}}}, "structure": {"cell": {"a": 4.287, "c": 6.048}, "sites": [["Ni", "1a", 0, 0, 0], ["Rh", "4i", 0, 0.5, 0.2403], ["Zn", "1b", 0, 0, 0.5], ["Zn", "1c", 0.5, 0.5, 0], ["Sn", "1d", 0.5, 0.5, 0.5]], "relaxed_in": "r²SCAN", "starting_structure": "a calculated one from the Open Quantum Materials Database"}, "ground_state": {"method": "r²SCAN", "program": "dft", "energy_above_hull_meV_per_atom": 42, "magnetic_order": "ferromagnetic"}, "notes_on_the_results": {"notes": ["Spin–orbit coupling is added to the collinear state by second variation. In r²SCAN the spin moments within atomic spheres are Ni 1.23, Rh 0.34 μB. The magnetic atoms are taken to be those of Ni.", "The spins lie in the plane at right angles to c. Along c they cost 0.58 meV per magnetic atom more, so K = −0.83 MJ/m³, to within about 0.05 from the k-points and how they are summed.", "In meV per magnetic atom, the energy along a less that along c is made of −0.55 from spin–orbit coupling in second variation with smearing, −0.02 from removing the smearing and +0.00 from the dipolar fields between the atoms (without a sample's shape). Half the change in each element's spin–orbit energy is Ni +0.30, Rh −0.81, Zn +0.00, Sn −0.01. That splits what two elements cause together equally between them, and would add up to the first part if second order were exact.", "Orbital moments are means over a site's atoms, projected on orthogonalised (Löwdin) atomic orbitals, in second variation, and positive where parallel to the atom's spin.", "As a magnet it has no easy axis, and so no magnetic hardness.", "The dipolar part is summed over the spin density of the run without spin–orbit coupling. It leaves out each atom's field on itself, taking an atom to be all the points that lie nearest to it.", "In its projected form, r²SCAN sees the spin density only along the direction that is being tested, so a tilt of the spins away from that direction has no exchange field.", "The finest k-mesh has 3,456 points. The directions' energies are summed on it by tetrahedra, which have no smearing but converge more slowly with the k-mesh. The density, the spin and orbital moments and the elements' shares have a Gaussian smearing of 0.1 eV. The PAW data and the cutoff, of 528 eV, are the defaults of the DFT code."]}, "run_times": {"this_property": ["r²SCAN single point (8 atoms, 432 k-points, spin-polarised): 40 s on 4 vCPUs (Intel Xeon).", "NumPy and SciPy, dipolar sum over the spin density: 5 s on 4 vCPUs (Intel Xeon).", "r²SCAN single point with force-theorem magnetic anisotropy, continued from the converged state (8 atoms, 432 k-points, 3,456-point k-mesh for the non-self-consistent bands, spin-polarised): 4.9 min on 4 vCPUs (Intel Xeon).", "Together these used 23 vCPU-minutes."]}}